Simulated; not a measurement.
{"formula": "RbK3Pa2Se6", "space_group": "C2/m", "property": "magnetic ordering temperature, exchange couplings and magnons", "method": {"name": "r²SCAN linear response, with a classical Monte Carlo", "program": "The DFT code and UppASD 6.0.2", "known_error": "Our tests had too few crystals with such spins to give its error."}, "notes": ["These values belong to the calculated collinear order, which may well not be the real one, and another order would have others.", "The spins are turned slightly, with all the electrons free to relax, and the energy is mapped on E = −Σ J e·e over pairs of unit vectors, so a positive J favours parallel spins.", "The response is on a k-mesh of 36 points, with 252 empty bands and a smearing of 0.05 eV.", "The Curie–Weiss temperature is much rougher than an ordering temperature, and can have the wrong sign where couplings compete.", "With the same couplings, quantum spins S would have mean-field and Curie–Weiss temperatures (S + 1)/S times as large as these classical ones.", "The remaining notes are on the crystal's structure and ground state.", "Few compounds of Pa have been made, so a missing competing phase is likelier than usual.", "A partly filled 5f shell has several states in r²SCAN, and a calculation can end in one that is up to 0.1 eV per atom above the lowest, with another gap and another ranking of the magnetic orders.", "r²SCAN puts the filled 5f levels of protactinium too high and the empty ones too low, so the real gap may be much wider than r²SCAN's.", "With spin–orbit coupling a gap in r²SCAN+rVV10 is usually too narrow, so it needn't be nearer the real one than the gap without.", "r²SCAN+rVV10 can choose the wrong magnetic order, or give one to a crystal that really has none."], "caution": "Some of these results are doubtful; see the notes after them.", "structure": {"cell": {"a": 19.578, "b": 4.349, "c": 9.291, "beta": 103.81}, "sites": [["Rb", "2a", 0, 0, 0], ["K", "2c", 0, 0, 0.5], ["K", "4i", 0.3461, 0, 0.1658], ["Pa", "4i", 0.333, 0, 0.6662], ["Se", "4i", 0.1774, 0, 0.1343], ["Se", "4i", 0.1772, 0, 0.5564], ["Se", "4i", 0.4753, 0, 0.7271]], "relaxed_in": "r²SCAN+rVV10", "starting_structure": "a calculated one from the Alexandria database"}, "values": {"neel_temperature_K": null}, "ground_state": {"method": "r²SCAN+rVV10", "program": "dft", "energy_above_hull_meV_per_atom": 49, "magnetic_order": "antiferromagnetic"}, "notes_on_the_results": {"notes": ["Because of the f moments of Pa, none of the figures below is given as a value.", "In this calculation it is an insulator. Its spins are Pa 1.01 μB, with what they induce around them. Spin–orbit coupling is left out, and the functional describes the f moments of Pa badly, so what follows may be far from the truth.", "The chief couplings in meV, each with the first atom's number of such neighbours and how their spins lie: Pa–Pa −0.06 (2 at 4.35 Å, opposed), −0.25 (2 at 4.48 Å, half opposed), +0.09 (2 at 7.61 Å, half opposed), +0.08 (1 at 7.87 Å, parallel), +0.05 (1 at 7.87 Å, parallel), +0.02 (2 at 7.96 Å, half opposed), −0.05 (2 at 8.70 Å, parallel).", "All of one atom's couplings add up to: Pa +0.26 meV. In such a sum each counts as positive where it favours this order. The model fades them out between 7 and 14 Å, and each sum is of the faded ones, though the chief couplings are given whole. Pairs that the crystal's symmetry relates have different couplings in this order, which no Heisenberg model on a rigid lattice would give. The couplings are therefore averaged, and then add up to: Pa +0.20 meV. In the model, parallel spins lie 0.32 meV per spin above this order, with the structure held.", "Cooled in UppASD, the model ends in a spiral or canted state, 0.24 meV per spin below this order. That gain is 70.1% of the cooled state's energy. In that state the Pa–Pa pairs at 4.48 Å that are parallel in this order have a mean cosine of −0.57, and the Pa–Pa pairs at 8.70 Å that are parallel in this order have a mean cosine of −0.90. That is for the averaged couplings. With those that were calculated, a small turn lowers this order's energy markedly, so a canted state or another order may lie lower.", "In a classical Monte Carlo (UppASD) the cooled state orders at 1.1 K, against 2.6 K in mean field. That state isn't the collinear order that was calculated. Couplings from small turns may not hold so far from the calculated order, so they suggest only that turning some spins would lower it. The Curie–Weiss temperature is −1.7 K for these classical spins.", "In our tests this response put near neighbours' couplings up to about 4 meV too far in favour of the order that it started from. With couplings as weak as these, that can decide whether the order is stable, and raise its temperature and its magnons' energies and speeds.", "The remaining notes are on the crystal's structure and ground state.", "The ground state's moments on protactinium are the spins alone, without the orbital moments that spin–orbit coupling brings. The real moments on protactinium, and their order, may be quite different, or they may vanish.", "The ground state's band edges weren't searched for again with spin–orbit coupling, so its gap with that may be too wide."]}, "run_times": {"this_property": ["r²SCAN single point (24 atoms, 18 k-points, spin-polarised, light settings): 27 s on 16 vCPUs (Intel Xeon).", "r²SCAN single point with exchange couplings (24 atoms, 36 k-points, spin-polarised): 25 min on 32 vCPUs (Intel Xeon).", "UppASD, classical Heisenberg Monte Carlo temperature scan with the model's ground state (4 spins and 122 couplings per cell, supercells of some thousands of spins): 2.8 min on 16 vCPUs (AMD EPYC).", "Together these used 14 vCPU-hours."]}}